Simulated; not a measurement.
{"series": "Capture at the levels of v_Si in SiGe, ordered as zinc blende (the real alloy is random)", "what_changes": "the charge", "about": "These values are gathered from the members' own records, and the series may have further members that aren't given here. A pair of members is compared in the methods that have both. The methods disagree on it if two put it in opposite orders, each by more than any stated margin, and it's otherwise too close to tell if one is within that margin. Signs are counted likewise. A percentage is null where the mean size is within the margin. Agreement between methods doesn't show that they're right.", "quantities": [{"quantity": "the level above the valence band, in eV", "methods_and_checks": ["DFT, in supercells of 120 to 224 sites, with the screened hybrid HSE06, r²SCAN with 1/ε∞ of exact exchange (DD-r²SCAN), the middle-range hybrid HISS and plain r²SCAN. Each has its own band edges and its own curves, along the line between the two charges' minima. A small v is a vacancy. HSE06's levels passed their lab check, missing 55 measured ones, mostly in Si, Ge and GaN, by 0.13 eV on average (10% of the gap), while HISS's and r²SCAN's failed it. HSE06's differences within a host missed by 0.14 eV, nearly their own mean size, its only three in oxides were about 0.4 eV too shallow, and no gate oxide or silicon nitride was checked."], "members": [{"member": "(+1/0)", "note": "Its own record has further notes.", "HSE06": 0.09, "DD-r²SCAN": 0.14, "HISS": 0.43, "r²SCAN": 0.02}, {"member": "(0/-1)", "note": "Its own record has further notes.", "DD-r²SCAN": 0.33, "HISS": 0.53, "r²SCAN": 0.22}, {"member": "(-1/-2)", "note": "Its own record has further notes.", "HSE06": 0.84, "r²SCAN": 0.61}, {"member": "(-2/-3)", "note": "Its own record has further notes. It's outside the gap in HISS and r²SCAN.", "HSE06": 1.06, "DD-r²SCAN": 1.08, "HISS": 1.37, "r²SCAN": 0.89}]}, {"quantity": "the mean of the two charges' relaxation energies, in eV", "methods_and_checks": ["DFT, in supercells of 120 to 224 sites, with the screened hybrid HSE06, r²SCAN with 1/ε∞ of exact exchange (DD-r²SCAN), the middle-range hybrid HISS and plain r²SCAN. Each has its own band edges and its own curves, along the line between the two charges' minima. A small v is a vacancy. These missed their lab check: 20 in HSE06, mostly in GaN, were too large by 0.17 eV on average (53% of their mean), as an offset and not a factor, though changes within a host were good to 28%."], "members": [{"member": "(+1/0)", "note": "Its own record has further notes. HSE06's, DD-r²SCAN's and r²SCAN's rest on an extended curve.", "HSE06": 0.21, "DD-r²SCAN": 0.2, "HISS": 0.38, "r²SCAN": 0.11}, {"member": "(0/-1)", "note": "Its own record has further notes.", "HSE06": 0.11, "DD-r²SCAN": 0.09, "HISS": 0.12, "r²SCAN": 0.04}, {"member": "(-1/-2)", "note": "Its own record has further notes.", "HSE06": 0.17, "DD-r²SCAN": 0.17, "HISS": 0.18, "r²SCAN": 0.11}, {"member": "(-2/-3)", "note": "Its own record has further notes.", "HISS": 0.18, "r²SCAN": 0.07}]}, {"quantity": "the classical barrier to capturing an electron, in eV, where the level is in the gap and the curves give one under 2.5", "methods_and_checks": ["DFT, in supercells of 120 to 224 sites, with the screened hybrid HSE06, r²SCAN with 1/ε∞ of exact exchange (DD-r²SCAN), the middle-range hybrid HISS and plain r²SCAN. Each has its own band edges and its own curves, along the line between the two charges' minima. A small v is a vacancy. These missed their lab check: half of 16 in HSE06 were 0.12 to 2.3 eV where the measured activation energy is under 0.09, so a high one doesn't show that the real capture is slow."], "members": [{"member": "(+1/0)", "note": "Its own record has further notes. HSE06's rests on an extended curve."}, {"member": "(0/-1)", "note": "Its own record has further notes. DD-r²SCAN's and r²SCAN's rest on an extended curve."}, {"member": "(-1/-2)", "note": "Its own record has further notes. DD-r²SCAN's and HISS's rest on an extended curve.", "DD-r²SCAN": 0.02, "HISS": 0.0, "r²SCAN": 0.04}, {"member": "(-2/-3)", "note": "Its own record has further notes.", "HSE06": 0.02, "DD-r²SCAN": 0.02}]}, {"quantity": "the classical barrier to capturing a hole, in eV, where the level is in the gap and the curves give one under 2.5", "methods_and_checks": ["DFT, in supercells of 120 to 224 sites, with the screened hybrid HSE06, r²SCAN with 1/ε∞ of exact exchange (DD-r²SCAN), the middle-range hybrid HISS and plain r²SCAN. Each has its own band edges and its own curves, along the line between the two charges' minima. A small v is a vacancy. These missed their lab check: half of 16 in HSE06 were 0.12 to 2.3 eV where the measured activation energy is under 0.09, so a high one doesn't show that the real capture is slow."], "members": [{"member": "(+1/0)", "note": "Its own record has further notes. DD-r²SCAN's and HISS's rest on an extended curve.", "HSE06": 0.02, "DD-r²SCAN": 0.0, "HISS": 0.0, "r²SCAN": 0.03}, {"member": "(0/-1)", "note": "Its own record has further notes. HSE06's is 0.3 to 0.5, by where the extension begins. HISS's and r²SCAN's rest on an extended curve."}, {"member": "(-1/-2)", "note": "Its own record has further notes. HSE06's is 0.7 to 1.4, by where the extension begins. DD-r²SCAN's and r²SCAN's rest on an extended curve. In HSE06 the range of the hole's barrier includes an extension from a point at which two orbitals seem to mix, which tends to be too high."}, {"member": "(-2/-3)", "note": "Its own record has further notes. HSE06's and DD-r²SCAN's rest on an extended curve."}]}]}